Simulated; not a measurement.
{"formula": "YCuO2", "space_group": "P6_3/mmc", "property": "dielectric response", "method": {"name": "r²SCAN perturbation theory, at 0 K", "program": "dft", "known_error": "In our tests against measurements, in r²SCAN, electronic permittivities under 5, in transition metals' compounds, were typically 10% off (4 crystals), and static ones under 20 were 4% off (85, mostly measured at room temperature)."}, "notes": ["Our six compounds of Cu had electronic permittivities 15 to 38% too high.", "The indices and the reflectance, at normal incidence, hold well below the gap and above the vibrations, and the polarisability is by Clausius and Mossotti's relation. A single permittivity is a mean over directions, and the single index and the reflectance follow from the mean electronic permittivity. The principal indices are listed lowest first, and the birefringence is their spread.", "Tensors have x along a and y in the plane of a and b, and a Born tensor is that of the atom at its site's listed position, with a row for each direction of the field.", "The listed frequencies are harmonic, at Γ and transverse, with each degenerate set given once. Stability away from Γ wasn't calculated.", "The remaining notes are on the crystal's structure and ground state.", "r²SCAN binds monovalent Cu in oxides too weakly against divalent Cu and the metal, by about 0.1 eV for each Cu atom in our test against measurement. So it makes Cu₂O unstable against CuO and Cu, though the real one is stable.", "r²SCAN puts Cu's and Ag's filled d levels too high, so such a compound's gap is typically 0.8 to 1.5 eV too narrow, and can close."], "structure": {"cell": {"a": 3.533, "c": 11.329}, "sites": [["Y", "2a", 0, 0, 0], ["Cu", "2c", "1/3", "2/3", 0.25], ["O", "4f", "1/3", "2/3", 0.0904]], "relaxed_in": "r²SCAN", "starting_structure": "a calculated one from the Materials Project"}, "values": {"static_permittivity": 10.3, "electronic_permittivity": 4.64, "ionic_permittivity": 5.69, "refractive_index": 2.15, "principal_refractive_indices": [2.049, 2.204, 2.204], "birefringence": 0.156, "reflectance_below_the_gap": 0.134, "electronic_polarisability_Å3_per_formula_unit": 8.01, "static_permittivity_tensor": [[11.6, 0, 0], [0, 11.6, 0], [0, 0, 7.75]], "electronic_permittivity_tensor": [[4.86, 0, 0], [0, 4.86, 0], [0, 0, 4.2]], "born_charges_e": [{"site": "Y", "mean": 3.92, "tensor": [[4.21, 0, 0], [0, 4.21, 0], [0, 0, 3.36]]}, {"site": "Cu", "mean": 0.42, "tensor": [[-0.05, 0, 0], [0, -0.05, 0], [0, 0, 1.35]]}, {"site": "O", "mean": -2.17, "tensor": [[-2.08, 0, 0], [0, -2.08, 0], [0, 0, -2.36]]}], "infrared_active_frequencies_cm-1": [128, 250, 329, 621], "permittivity_that_each_adds": [1.0, 0.71, 3.51, 0.48], "other_optical_frequencies_cm-1": [38, 110, 192, 215, 299, 372, 394, 675, 680, 733], "highest_polar_longitudinal_frequency_cm-1": 726}, "ground_state": {"method": "r²SCAN", "program": "dft", "energy_above_hull_meV_per_atom": 20, "magnetic_order": "none"}, "notes_on_the_results": {"notes": ["Of the 5.69 that the ions add to the mean permittivity, 3.51 comes from the vibration at 329 cm⁻¹ (kinetic energy 81% O and 17% Y), 1.00 from that at 128 cm⁻¹ (63% Cu and 35% Y) and 0.71 from that at 250 cm⁻¹ (51% Y and 39% Cu). The polar vibrations' mean frequency, weighted by what each adds and taken over inverse squares, is 231 cm⁻¹.", "The lowest optical vibration's kinetic energy is 75% Y and 25% O, and the highest one's 83% O and 17% Cu.", "The structure's symmetry forbids piezoelectricity."]}, "run_times": {"this_property": ["r²SCAN DFPT Γ-point phonons, permittivity and Born charges with their ground state (8 atoms, 98 k-points, 128-point k-mesh for the field's response in a reduced basis): 87 s on 4 vCPUs (AMD EPYC)."]}}